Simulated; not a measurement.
{"formula": "Zr4Pt", "space_group": "I4/m", "property": "plasma frequency and Fermi velocity", "method": {"name": "r²SCAN", "program": "The DFT code and BoltzTraP2 26.3.1", "known_error": "In our tests on 28 metals, its plasma frequencies missed the measured ones by 13% in the median and were mostly too high, most of all in the magnets Fe and FeSn, at 1.7 and 2.6 times the measured."}, "notes": ["BoltzTraP2 interpolated the bands from 686 irreducible k-points. The sums over the Fermi surface are at 300 K, without spin–orbit coupling. The plasma frequency is Drude's, unscreened. All electrons are taken to have one mean free path λ, which isn't calculated. Correlations that make electrons heavier are left out."], "caution": "The crystal's structure or ground state is in some doubt; see the notes after the results.", "structure": {"cell": {"a": 7.856, "c": 3.413}, "sites": [["Zr", "8h", 0.2157, 0.4121, 0], ["Pt", "2a", 0, 0, 0]], "relaxed_in": "r²SCAN", "starting_structure": "a calculated one from the Alexandria database"}, "values": {"plasma_frequency_eV": 3.9, "rms_fermi_velocity_1e5_m_per_s": 3.76, "resistivity_times_mean_free_path_1e-16_ohm_m2": 12.8, "lowest_plasma_frequency_eV": 3.5, "highest_plasma_frequency_eV": 4.58, "resistivity_times_mean_free_path_along_best_axis_1e-16_ohm_m2": 9.21, "resistivity_times_mean_free_path_along_worst_axis_1e-16_ohm_m2": 15.9}, "ground_state": {"method": "r²SCAN", "program": "dft", "energy_above_hull_meV_per_atom": 65, "magnetic_order": "none"}, "notes_on_the_results": {"notes": ["The plasma frequency is 3.50 eV in the ab plane and 4.58 along c, with a root mean square of 3.90. On their own k-mesh, these sums have 0.87 states per eV and atom at the Fermi level.", "The resistivity times λ is 15.9 × 10⁻¹⁶ Ω m² in the ab plane and 9.21 along c, with a harmonic mean of 12.8.", "The remaining notes are on the crystal's structure and ground state.", "Learned potentials relaxed some other structures of this formula and put them higher, and DFT didn't calculate them, so one may still be lower."]}, "run_times": {"this_property": ["r²SCAN single point with band energies, 4 runs (5 atoms, 648 k-points): from 9 s (bands at 96 k-points) to 20 s (bands at 320 k-points) on 4 vCPUs (AMD EPYC), summing to 60 s.", "r²SCAN single point with band energies (5 atoms, 648 k-points, bands at 686 k-points): 9 s on 16 vCPUs (AMD EPYC).", "BoltzTraP2, band interpolation and Boltzmann transport, 3 runs (5 atoms, 6 bands): from 3 s (96 irreducible k-points) to 6 s (686 irreducible k-points) on 4 vCPUs (AMD EPYC), summing to 12 s.", "Together these used 7.2 vCPU-minutes."]}}